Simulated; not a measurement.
{"formula": "Y3MnO6", "space_group": "Cmc2_1", "property": "phonon spectrum", "method": {"name": "harmonic phonons by finite displacements in r²SCAN+U", "program": "The DFT code for the forces and phonopy 4.13 for the interpolation, with our own scripts for the force constants and sums", "known_error": "In our tests of r²SCAN on magnetic insulators, mostly with a U, the highest optical frequency at Γ, without any longitudinal shift, was typically 1% from the measured one and at worst 35% (17 crystals), and the entropy, which lacks the spins' part, up to 22% too low (4)."}, "notes": ["The force constants are from frozen waves at 6 distinct wavevectors, on a superlattice that is at least 10 Å across.", "The LO–TO splitting is from Born charges and ε∞ found by perturbation theory with PBEsol+U, on the crystal as relaxed in PBEsol+U, with a U of 3.9 eV on Mn, so the longitudinal modes and the highest frequency are less sure than the rest.", "The optical frequencies at Γ are without the shift of the longitudinal modes.", "The sums over the modes are given whether or not the crystal survives to each temperature, and leave out anharmonicity, thermal expansion and the spins' part.", "An instability between the calculated wavevectors could be missed, as could a weak one to a uniform strain.", "The Debye temperature is that of a Debye spectrum with the same mean frequency, and can lie far from the usual one, which rests on the sound waves.", "The dispersion's lines are in the reciprocal axes of the conventional cell, and run from Γ up to the wave that doubles the primitive cell. A point with * is interpolated, which is least sure for the lowest branches, and can make a real mode imaginary. At ζ = 0 the longitudinal modes have their shift for that direction.", "Wavevectors q are in the reciprocal axes of the conventional cell. After ≡ comes the shortest equivalent one.", "The remaining notes are on the crystal's structure and ground state.", "In our tests on oxides, the gap in r²SCAN with a U missed measured ones by 0.5 eV on average, and was about as often too wide as too narrow.", "r²SCAN+U can choose the wrong magnetic order, or give one to a crystal that really has none."], "caution": "The crystal's structure or ground state is in some doubt; see the notes after the results.", "values": {"has_imaginary_modes": false, "highest_frequency_cm-1": 682, "optical_frequencies_at_gamma_cm-1": [86, 117, 120, 125, 129, 132, 137, 151, 157, 165, 171, 191, 195, 209, 215, 218, 223, 226, 242, 244, 257, 273, 278, 278, 284, 296, 299, 306, 321, 324, 326, 335, 343, 344, 353, 365, 371, 389, 422, 422, 425, 430, 437, 442, 445, 445, 474, 498, 538, 548, 549, 557, 580, 595, 629, 635, 636], "highest_longitudinal_frequency_at_gamma_cm-1": 682, "frequencies_at_zone_boundary_cm-1": {"q = (1, 0, 0) ≡ (0, 1, 0)": [46, 86, 89, 106, 114, 119, 124, 142, 144, 146, 151, 170, 177, 179, 186, 199, 205, 205, 210, 220, 232, 242, 243, 243, 248, 269, 281, 282, 292, 312, 317, 325, 331, 332, 334, 336, 342, 351, 366, 376, 397, 406, 407, 427, 438, 438, 447, 486, 486, 492, 515, 536, 545, 546, 586, 604, 616, 622, 624, 674], "q = (1/2, 1/2, 0)": [66, 76, 84, 87, 95, 130, 132, 138, 142, 144, 159, 165, 170, 171, 181, 186, 200, 207, 220, 224, 238, 248, 251, 259, 274, 281, 285, 289, 304, 306, 308, 317, 323, 331, 337, 337, 345, 352, 358, 394, 395, 403, 412, 422, 440, 444, 451, 468, 471, 505, 523, 527, 544, 564, 580, 591, 620, 621, 636, 657], "q = (0, 0, 1/2)": [75, 75, 102, 102, 108, 108, 126, 126, 137, 137, 155, 155, 177, 177, 178, 178, 205, 205, 224, 224, 244, 244, 246, 246, 273, 273, 294, 294, 296, 296, 312, 312, 326, 326, 350, 350, 390, 390, 400, 400, 412, 412, 420, 420, 456, 456, 466, 466, 475, 475, 515, 515, 540, 540, 563, 563, 602, 602, 668, 668], "q = (1, 0, 1/2)": [81, 81, 120, 120, 123, 123, 138, 138, 144, 144, 169, 169, 181, 181, 196, 196, 212, 212, 220, 220, 240, 240, 248, 248, 267, 267, 267, 267, 299, 299, 307, 307, 338, 338, 352, 352, 383, 383, 392, 392, 426, 426, 432, 432, 445, 445, 462, 462, 472, 472, 508, 508, 540, 540, 570, 570, 598, 598, 658, 658], "q = (1/2, 1/2, 1/2)": [88, 88, 113, 113, 122, 122, 131, 131, 143, 143, 155, 155, 174, 174, 201, 201, 208, 208, 226, 226, 240, 240, 249, 249, 267, 267, 288, 288, 300, 300, 318, 318, 334, 334, 353, 353, 367, 367, 393, 393, 411, 411, 433, 433, 451, 451, 463, 463, 479, 479, 506, 506, 537, 537, 583, 583, 594, 594, 658, 658]}, "dispersion_cm-1": {"(ζ, 0, 0)": {"ζ = 0": [0, 0, 0, 86, 117, 121, 125, 129, 132, 137, 151, 157, 165, 171, 191, 195, 209, 215, 218, 226, 235, 242, 244, 273, 277, 278, 284, 296, 299, 305, 306, 324, 326, 335, 343, 344, 350, 353, 371, 388, 419, 422, 422, 430, 437, 442, 445, 445, 474, 498, 514, 539, 548, 549, 557, 595, 621, 629, 635, 636], "ζ = 1/2*": [48, 61, 93, 97, 109, 115, 123, 132, 143, 148, 152, 166, 172, 175, 186, 190, 200, 213, 217, 225, 233, 234, 252, 265, 271, 277, 290, 292, 300, 315, 316, 321, 324, 330, 332, 337, 347, 351, 356, 386, 397, 398, 419, 433, 439, 443, 458, 461, 478, 510, 514, 540, 543, 548, 565, 606, 622, 623, 628, 657], "ζ = 1": [46, 86, 89, 106, 114, 119, 124, 142, 144, 146, 151, 170, 177, 179, 186, 199, 205, 205, 210, 220, 232, 242, 243, 243, 248, 269, 281, 282, 292, 312, 317, 325, 331, 332, 334, 336, 342, 351, 366, 376, 397, 406, 407, 427, 438, 438, 447, 486, 486, 492, 515, 536, 545, 546, 586, 604, 616, 622, 624, 674]}, "(0, ζ, 0)": {"ζ = 0": [0, 0, 0, 86, 117, 120, 125, 131, 132, 137, 151, 157, 165, 171, 191, 195, 209, 215, 218, 223, 242, 244, 246, 257, 273, 277, 284, 288, 296, 299, 306, 321, 324, 326, 338, 343, 344, 365, 371, 389, 398, 422, 425, 427, 430, 442, 443, 445, 458, 498, 539, 543, 549, 556, 580, 593, 595, 635, 635, 660], "ζ = 1/2*": [34, 53, 77, 104, 107, 124, 126, 131, 142, 147, 154, 158, 163, 173, 187, 196, 206, 208, 219, 221, 233, 238, 249, 260, 270, 271, 283, 289, 290, 300, 311, 314, 325, 328, 333, 342, 346, 361, 375, 385, 394, 405, 412, 426, 437, 439, 446, 470, 473, 499, 511, 542, 549, 565, 585, 594, 601, 624, 636, 669], "ζ = 1": [46, 86, 89, 106, 114, 119, 124, 142, 144, 146, 151, 170, 177, 179, 186, 199, 205, 205, 210, 220, 232, 242, 243, 243, 248, 269, 281, 282, 292, 312, 317, 325, 331, 332, 334, 336, 342, 351, 366, 376, 397, 406, 407, 427, 438, 438, 447, 486, 486, 492, 515, 536, 545, 546, 586, 604, 616, 622, 624, 674]}, "(0, 0, ζ)": {"ζ = 0": [0, 0, 0, 86, 117, 120, 126, 129, 132, 148, 151, 157, 165, 171, 195, 196, 209, 215, 218, 223, 226, 242, 245, 257, 273, 277, 278, 284, 296, 299, 315, 321, 324, 335, 338, 344, 353, 365, 371, 389, 402, 422, 424, 425, 433, 437, 445, 445, 474, 498, 538, 546, 548, 557, 566, 580, 595, 629, 636, 682], "ζ = 1/4*": [49, 55, 94, 107, 115, 117, 125, 127, 132, 139, 144, 161, 163, 164, 181, 200, 201, 203, 215, 218, 249, 251, 252, 252, 273, 274, 275, 294, 304, 308, 311, 313, 314, 341, 346, 347, 356, 377, 387, 402, 406, 416, 431, 431, 433, 434, 446, 452, 469, 498, 519, 537, 549, 549, 571, 580, 582, 620, 651, 678], "ζ = 1/2": [75, 75, 102, 102, 108, 108, 126, 126, 137, 137, 155, 155, 177, 177, 178, 178, 205, 205, 224, 224, 244, 244, 246, 246, 273, 273, 294, 294, 296, 296, 312, 312, 326, 326, 350, 350, 390, 390, 400, 400, 412, 412, 420, 420, 456, 456, 466, 466, 475, 475, 515, 515, 540, 540, 563, 563, 602, 602, 668, 668]}}, "density_of_states": {"bin_width_cm-1": 40, "percent_of_modes": [0, 2, 6, 10, 8, 8, 9, 9, 9, 6, 7, 8, 4, 5, 4, 3, 3]}, "mean_frequency_cm-1": 324, "mean_frequency_by_element_cm-1": {"Y": 192, "Mn": 251, "O": 403}, "debye_temperature_of_the_mean_frequency_K": 622, "widest_gap_cm-1": 0, "zero_point_energy_meV_per_atom": 60.3, "vibrational_free_energy_meV_per_atom": {"50 K": 60, "100 K": 59, "200 K": 50, "298 K": 33, "600 K": -57, "1000 K": -231}, "vibrational_entropy_J_per_K_mol_atoms": {"50 K": 1.1, "100 K": 4.5, "200 K": 12.9, "298 K": 20.2, "600 K": 35.6, "1000 K": 47.8}, "isochoric_heat_capacity_J_per_K_mol_atoms": {"50 K": 2.6, "100 K": 8.1, "200 K": 16.1, "298 K": 20.0, "600 K": 23.5, "1000 K": 24.4}, "isochoric_specific_heat_at_298_K_J_per_g_K": 0.478, "mean_on_site_force_constant_N_per_m": {"Y": 239, "Mn": 261, "O": 171}, "rms_displacement_along_one_axis_at_298_K_Å": {"Y": 0.068, "Mn": 0.073, "O": 0.081}, "rms_displacement_along_one_axis_at_0_K_Å": {"Y": 0.035, "Mn": 0.04, "O": 0.056}, "rms_displacement_by_axis_at_298_K_Å": {"Y": {"a": 0.071, "b": 0.066, "c": 0.066}, "Mn": {"a": 0.092, "b": 0.065, "c": 0.058}, "O": {"a": 0.089, "b": 0.078, "c": 0.076}}}, "structure": {"cell": {"a": 8.972, "b": 10.801, "c": 5.384}, "sites": [["Y", "4a", 0, 0.105, 0], ["Y", "8b", 0.2058, 0.3832, 0.0557], ["Mn", "4a", 0, 0.3571, 0.5654], ["O", "4a", 0, 0.2796, 0.2575], ["O", "4a", 0, 0.4801, 0.8429], ["O", "8b", 0.1497, 0.253, 0.7452], ["O", "8b", 0.1581, 0.0144, 0.2789]], "relaxed_in": "r²SCAN+U (U = 1.7 eV on Mn)", "starting_structure": "a guess, made by putting other elements into a known structure and scaling its cell"}, "ground_state": {"method": "r²SCAN+U", "program": "dft", "energy_above_hull_meV_per_atom": 80, "magnetic_order": "antiferromagnetic"}, "notes_on_the_results": {"notes": ["The zone's boundary is listed only where a wave doubles the cell. The softest mode there has 61% of its kinetic energy on Y, 23% on O and 16% on Mn. O moves furthest.", "The spectrum has no gap wider than 6 cm⁻¹.", "The forces are those of its calculated antiferromagnetic order at 0 K.", "The remaining notes are on the crystal's structure and ground state.", "The crystal's relaxation moved far from the starting structure.", "In rougher runs, whose k-points may differ, another magnetic order lies only 3.0 meV per Mn above the one that is given, and has a gap in r²SCAN+U that is about 0.4 eV narrower."]}, "run_times": {"this_property": ["r²SCAN+U single point, 146 runs (spin-polarised): from 17 s (20 atoms, 128 k-points) to 4.3 min (40 atoms, 64 k-points) on 16 vCPUs, summing to 3.1 h.", "PBEsol+U single point, 4 runs (20 atoms, spin-polarised): from 9 s (24 k-points, light settings) to 36 s (48 k-points) on 4 vCPUs, summing to 74 s.", "PBEsol+U single point (20 atoms, 180 k-points, spin-polarised): 33 s on 16 vCPUs (Intel Xeon).", "PBEsol+U search for the lowest filling of the orbitals, 2 runs (20 atoms, spin-polarised, light settings): 6 s (8 k-points) and 16 s (3×3×3 k-mesh) on 4 vCPUs (AMD EPYC).", "PBEsol+U relaxation (20 atoms, 48 k-points, spin-polarised, 6 steps): 26 s on 16 vCPUs (Intel Xeon).", "PBEsol+U single point with band energies, 2 runs (20 atoms, 180 k-points, spin-polarised): 14 s (bands at 27 k-points) and 63 s (bands at 94 k-points) on 16 vCPUs.", "PBEsol+U DFPT permittivity and Born charges with their ground state (20 atoms, 90 k-points, further k-points of its own for the field's response, spin-polarised): 90 s on 16 vCPUs (Intel Xeon).", "phonopy, phonon spectrum and thermal properties from given force constants (20 atoms): 4 s on 4 vCPUs (AMD EPYC).", "phonopy, phonon density of states from given force constants (20 atoms): 2 s on 4 vCPUs (AMD EPYC).", "phonopy, phonon dispersion from given force constants (20 atoms): 2 s on 4 vCPUs (AMD EPYC).", "Together these used 50 vCPU-hours."]}}